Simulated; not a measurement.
{"formula": "Hf2TiNi3PdAs4", "space_group": "Pm", "property": "band gap", "method": {"name": "HSE06, without phonons or spin–orbit coupling, but for the values that name the coupling", "program": "dft", "known_error": "In our tests HSE06 closed several narrow gaps, of up to 0.3 eV, and an optical one of 0.75 eV. A zero can also be false where the real crystal has a lower symmetry."}, "structure": {"cell": {"a": 6.332, "b": 3.765, "c": 7.29, "beta": 90.88}, "sites": [["Hf", "1a", 0, 0, 0], ["Hf", "1b", 0.0683, 0.5, 0.3729], ["Ti", "1a", 0.509, 0, 0.8646], ["Ni", "1a", 0.3992, 0, 0.241], ["Ni", "1a", 0.9064, 0, 0.6224], ["Ni", "1b", 0.6914, 0.5, 0.1206], ["Pd", "1b", 0.1731, 0.5, 0.7458], ["As", "1a", 0.3246, 0, 0.553], ["As", "1a", 0.7665, 0, 0.3155], ["As", "1b", 0.3127, 0.5, 0.0677], ["As", "1b", 0.767, 0.5, 0.7882]], "relaxed_in": "r²SCAN", "starting_structure": "a calculated one from the Open Quantum Materials Database"}, "values": {"band_gap_eV": 0.0, "band_gap_with_spin_orbit_eV": 0.0}, "ground_state": {"method": "r²SCAN", "program": "dft", "energy_above_hull_meV_per_atom": 24, "band_gap_eV": 0.0, "band_gap_with_spin_orbit_eV": 0.0, "magnetic_order": "none"}, "notes_on_the_results": {"notes": ["The valence and conduction bands overlap, by at least 0.32 eV.", "When HSE06 is made self-consistent with spin–orbit coupling, any gap is still under 0.05 eV."]}, "run_times": {"this_property": ["HSE06 single point with band energies (11 atoms, 105 k-points, bands at 13 k-points): 55 s on 16 vCPUs (AMD EPYC).", "HSE06+SOC single point with band energies (11 atoms, 105 k-points, bands at 4 k-points): 4.7 min on 32 vCPUs (AMD EPYC).", "Together these used 2.7 vCPU-hours."]}}